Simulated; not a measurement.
{"formula": "Sc5PS4", "space_group": "Immm", "property": "orbital make-up of the electronic states", "method": {"name": "r²SCAN, with Löwdin's projections of the states", "program": "our DFT code", "known_error": "In our tests on 61 crystals, our DFT code and VASP agreed within 0.05 eV on a centre and 1 point on a share nine times in ten, but another choice of orbitals often changes a share by 10 to 60% of itself, and typically moves a centre by 0.1 eV, or by 0.3 for an early metal's d and 0.7 for a metal's p."}, "notes": ["Our DFT code projects the states on free atoms' orbitals, made orthogonal by Löwdin's method, and our own script averages over energy, so counts and shares are approximate.", "A shell's centre is the mean energy of the middle 80% of its filled states, over all its element's atoms, and its marks are the means around their 10% and 90% points. Its count includes its share of the bonds, so a formally empty shell has one too.", "Energies are from the Fermi level, and states are counted down to −17 eV. A shell may have gaps between its marks, so its centre is a mean and needn't be a level. Weight in a distant band can pull a mark far out, and the centre too.", "Densities of states are of both spins, and are converged to about 5%, except beside narrow peaks and in dips. Those at the Fermi level are averaged over about 0.1 eV, so beside a steep edge they take in its tail.", "The rest of the states lies in shells that aren't named, such as most elements' outer s, or in no orbital, as between the atoms. Most metals' empty p shells aren't projected on, so their neighbours' counts and shares take in part of that weight.", "The d shell of Sc is wide enough to take in part of the neighbours' states, so its weight in the filled states and at the Fermi level can be too high."], "structure": {"cell": {"a": 3.702, "b": 5.224, "c": 18.516}, "sites": [["Sc", "2a", 0, 0, 0], ["Sc", "4i", 0, 0, 0.2007], ["Sc", "4i", 0, 0, 0.4025], ["P", "2d", 0.5, 0, 0.5], ["S", "4j", 0.5, 0, 0.1011], ["S", "4j", 0.5, 0, 0.2999]], "relaxed_in": "r²SCAN", "starting_structure": "a calculated one from the Alexandria database"}, "values": {"filled_shells": {"Sc 3d": {"electrons_per_atom": 1.9, "centre_eV": -3.64, "lower_mark_eV": null, "upper_mark_eV": -0.3}, "P 3p": {"electrons_per_atom": 4.1, "centre_eV": -3.68, "lower_mark_eV": -5.7, "upper_mark_eV": -2.8}, "S 3p": {"electrons_per_atom": 4.8, "centre_eV": -5.58, "lower_mark_eV": -6.9, "upper_mark_eV": -4.3}}, "states_at_the_fermi_level_per_eV_per_atom": 0.47, "mean_states_per_eV_per_atom_in_ranges_from_the_fermi_level": {"−1.5 to 0 eV": 0.25, "−0.3 to 0 eV": 0.42, "0 to 0.3 eV": 0.52, "0 to 1.5 eV": 0.88}, "shares_at_the_fermi_level_percent": {"Sc 3d": 86, "S 3p": 5, "P 3p": 2, "the rest": 7}, "states_at_the_fermi_level_per_eV_per_atom_of_its_element": {"Sc 3d": 0.8, "P 3p": 0.082, "S 3p": 0.064}}, "ground_state": {"method": "r²SCAN", "program": "our DFT code", "energy_above_hull_meV_per_atom": 9, "magnetic_order": "none"}, "notes_on_the_results": {"notes": ["Part of Sc 3d lies far down, among the s bands, which pull its lower mark down to −9.6 eV, so that isn't given as a value.", "Within 1.5 eV of the Fermi level the density of states, per eV and atom and averaged over about 0.1 eV, is highest (1.46) at the upper end of that range. Within 1.5 eV of the Fermi level it is lowest (0.092) at the lower end of that range."]}, "run_times": {"this_property": ["Our DFT code, r²SCAN single point with density of states (10 atoms, 10×10×10 k-mesh, 18×18×18 k-mesh for the density of states): 49 s on 16 vCPUs (AMD EPYC)."]}}